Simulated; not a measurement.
{"formula": "Zr2Se", "space_group": "P4/nmm", "property": "orbital make-up of the electronic states", "method": {"name": "r²SCAN, with Löwdin's projections of the states", "program": "our DFT code", "known_error": "In our tests on 61 crystals, our DFT code and VASP agreed within 0.05 eV on a centre and 1 point on a share nine times in ten, but another choice of orbitals often changes a share by 10 to 60% of itself, and typically moves a centre by 0.1 eV, or by 0.3 for an early metal's d and 0.7 for a metal's p."}, "notes": ["Our DFT code projects the states on free atoms' orbitals, made orthogonal by Löwdin's method, and our own script averages over energy, so counts and shares are approximate.", "A shell's centre is the mean energy of the middle 80% of its filled states, over all its element's atoms, and its marks are the means around their 10% and 90% points. Its count includes its share of the bonds, so a formally empty shell has one too.", "Energies are from the Fermi level, and states are counted down to −17 eV. A shell may have gaps between its marks, so its centre is a mean and needn't be a level. Weight in a distant band can pull a mark far out, and the centre too.", "Densities of states are of both spins, and are converged to about 5%, except beside narrow peaks and in dips. Those at the Fermi level are averaged over about 0.1 eV, so beside a steep edge they take in its tail.", "The rest of the states lies in shells that aren't named, such as most elements' outer s, or in no orbital, as between the atoms. Most metals' empty p shells aren't projected on, so their neighbours' counts and shares take in part of that weight.", "These states are calculated without spin–orbit coupling, which would split Se 4p.", "The remaining notes are on the crystal's structure and ground state.", "r²SCAN can give a metal moments that are too large, or that the real one lacks, and can choose the wrong order."], "caution": "The crystal's structure or ground state is in some doubt; see the notes after the results.", "values": {"filled_shells": {"Zr 4d": {"electrons_per_atom": 3.1, "centre_eV": -1.75, "lower_mark_eV": -5.4, "upper_mark_eV": -0.4}, "Se 4p": {"electrons_per_atom": 4.5, "centre_eV": -4.8, "lower_mark_eV": -6.4, "upper_mark_eV": -2.9}}, "states_at_the_fermi_level_per_eV_per_atom": 0.48, "mean_states_per_eV_per_atom_in_ranges_from_the_fermi_level": {"−1.5 to 0 eV": 0.86, "−0.3 to 0 eV": 0.61, "0 to 0.3 eV": 0.45, "0 to 1.5 eV": 0.74}, "shares_at_the_fermi_level_percent": {"Zr 4d": 90, "Se 4p": 4, "the rest": 7}, "states_at_the_fermi_level_per_eV_per_atom_of_its_element": {"Zr 4d": 0.65, "Se 4p": 0.053}}, "structure": {"origin_choice": 2, "cell": {"a": 3.73, "c": 9.319}, "sites": [["Zr", "2c", 0.25, 0.25, 0.0753], ["Zr", "2c", 0.25, 0.25, 0.714], ["Se", "2c", 0.25, 0.25, 0.3774]], "relaxed_in": "r²SCAN", "starting_structure": "a calculated one from the Alexandria database"}, "ground_state": {"method": "r²SCAN", "program": "our DFT code", "energy_above_hull_meV_per_atom": 72, "magnetic_order": "ferromagnetic", "kind_of_order_is_decided_in_this_method": false}, "notes_on_the_results": {"notes": ["Within 1.5 eV of the Fermi level the density of states, per eV and atom and averaged over about 0.1 eV, is highest (1.21) at −0.70 eV. It stays above half of that from −1.43 to −0.12 eV. Within 1.5 eV of the Fermi level it is lowest (0.44) at +0.10 eV.", "The remaining notes are on the crystal's structure and ground state.", "The crystal lies 72 meV per atom above another structure of this formula, a measured one (COD 2107069) in space group Pnnm.", "The magnetic order is undecided, since the lowest states are too close to rank with confidence."]}, "run_times": {"this_property": ["Our DFT code, r²SCAN single point with density of states (6 atoms, 400 k-points, 2,268-point k-mesh for the density of states, spin-polarised): 19 s on 16 vCPUs (AMD EPYC)."]}}